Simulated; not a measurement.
{"formula": "Ba4Ce3O10", "space_group": "I4/mmm", "property": "Bader charges", "method": {"name": "r²SCAN, with Bader's analysis of the density", "program": "our DFT code", "known_error": "In our tests on over 100 crystals, our DFT code's and VASP's mean charges of an element differed by 0.01 e in the median, and by about 0.3 e at most, in perchlorates, where our DFT code's match a calculation with all the electrons."}, "notes": ["Sites are numbered by element in the order of the structure's list, and are given only where an element's atoms differ by 0.05 e or more.", "A Bader charge is not an oxidation state: in a salt it's usually smaller, and in an alloy it also counts how the atoms share the space.", "Our own script averages the atoms' charges, and gives any maximum of the density on a bond between two like atoms of a non-metal or metalloid to those atoms.", "The remaining notes are on the crystal's structure and ground state.", "The gap in r²SCAN is typically 20 to 30% too narrow, by our tests."], "values": {"mean_charges_e": {"Ba": 1.58, "Ce": 2.3, "O": -1.32}, "charges_of_unlike_sites_e": {"Ba1": 1.55, "Ba2": 1.61, "O1": -1.31, "O2": -1.3, "O3": -1.37, "O4": -1.31}, "mean_basin_volumes_Å3": {"Ba": 25.8, "Ce": 15.0, "O": 16.0}}, "structure": {"cell": {"a": 4.45, "c": 31.136}, "sites": [["Ba", "4e", 0, 0, 0.2954], ["Ba", "4e", 0, 0, 0.4297], ["Ce", "2a", 0, 0, 0], ["Ce", "4e", 0, 0, 0.143], ["O", "4c", 0, 0.5, 0], ["O", "4e", 0, 0, 0.0713], ["O", "4e", 0, 0, 0.2145], ["O", "8g", 0, 0.5, 0.1413]], "relaxed_in": "r²SCAN", "starting_structure": "a calculated one from the Alexandria database"}, "ground_state": {"method": "r²SCAN", "program": "our DFT code", "energy_above_hull_meV_per_atom": 36, "magnetic_order": "none"}, "run_times": {"this_property": ["Our DFT code, r²SCAN single point with Bader charges (17 atoms, 144 k-points): 64 s on 4 vCPUs (Intel Xeon)."]}}